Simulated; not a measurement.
{"formula": "La5Se5S2", "space_group": "C2/m", "property": "relaxed structure and formation energy", "method": {"name": "r²SCAN+rVV10", "program": "dft", "known_error": "On compounds with a large volume per atom in our tests, it missed measured formation enthalpies by 0.06 eV per atom and volumes by 1.7% on average. Its competing phases and elements may have used any of our builds. Put on one zero, their energies agreed within 0.13 meV per atom in nine of ten, but about one magnetic run in fifty ended in another state."}, "notes": ["A learned potential took the relaxation's first steps, and DFT finished it. No distortion of lower symmetry was looked for, except any that an order of spins or orbitals brings, so the crystal may be unstable against one.", "The hull is built from a list of measured and predicted phases of these elements, in the same method. Most of those were relaxed by a learned potential and then loosely by DFT, which in a few left the potential's cell as it was.", "The states at the Fermi level are averaged over about 0.1 eV.", "A label such as La1 counts that element's sites, in the structure's order.", "The formation energy is relative to double hcp La, trigonal Se and orthorhombic S₈.", "Our list of phases has no other structure of this formula, so none was compared."], "values": {"formation_energy_eV_per_atom": -2.373, "energy_above_hull_meV_per_atom": 29, "cohesive_energy_eV_per_atom": 5.77, "band_gap_eV": 0.0, "states_at_fermi_level_per_eV_per_atom": 0.16, "unenhanced_sommerfeld_coefficient_mJ_per_K2_per_mol_of_atoms": 0.38, "density_g_per_cm3": 5.52, "volume_Å3_per_atom": 28.92, "magnetic_order": "none", "dimensions_of_bonding": 3, "is_polar": false, "nearest_neighbours_Å": {"La–S": 2.81, "La–Se": 2.97}, "neighbours": {"La1": "2 S at 2.84 Å and 4 Se at 3.01 Å [LaS₂Se₄ octahedron, angles 81 to 99°]", "La2": "1 S at 2.81 Å and 5 Se (2 at 2.97, 2 at 3.03 and 1 at 3.06 Å) [LaSSe₅ octahedron, angles 87 to 98°]", "La3": "2 S at 2.89 Å and 6 Se (5 at 3.12 to 3.18 and 1 at 3.96 Å)", "Se1": "6 La (4 at 2.97 and 2 at 3.96 Å)", "Se2 and Se3": "5 La at 3.01 to 3.18 Å", "S": "4 La (1 at 2.81, 1 at 2.84 and 2 at 2.89 Å)"}, "lowest_mixture_of_other_formulas": [{"formula": "La2Se3", "space_group": "Pnma", "share_of_atoms": 0.625, "formation_energy_eV_per_atom": -2.356, "structure_is_by_analogy": true}, {"formula": "La2SeS2", "space_group": "Pnma", "share_of_atoms": 0.208, "formation_energy_eV_per_atom": -2.487, "structure_is_from": "our own calculations"}, {"formula": "LaS", "space_group": "Fm-3m", "share_of_atoms": 0.167, "formation_energy_eV_per_atom": -2.466, "structure_is_from": "the Materials Project"}], "energy_above_that_mixture_meV_per_atom": 29}, "structure": {"cell": {"a": 14.042, "b": 4.177, "c": 12.331, "beta": 106.31}, "sites": [["La", "2a", 0, 0, 0], ["La", "4i", 0.1103, 0, 0.4141], ["La", "4i", 0.3104, 0, 0.194], ["Se", "2d", 0, 0.5, 0.5], ["Se", "4i", 0.2584, 0, 0.6492], ["Se", "4i", 0.3389, 0, 0.9482], ["S", "4i", 0.044, 0, 0.7887]], "relaxed_in": "r²SCAN+rVV10", "before_relaxation": {"source": "a calculated one from the Alexandria database", "space_group": "C2/m", "cell": {"a": 14.104, "b": 4.194, "c": 12.388, "beta": 106.18}, "sites": [["La", "2a", 0, 0, 0], ["La", "4i", 0.1098, 0, 0.4136], ["La", "4i", 0.3106, 0, 0.1936], ["Se", "2d", 0, 0.5, 0.5], ["Se", "4i", 0.2585, 0, 0.6489], ["Se", "4i", 0.3391, 0, 0.948], ["S", "4i", 0.0445, 0, 0.7891]]}}, "notes_on_the_results": {"notes": ["Through its 4 Se and 2 S, La1 shares edges with 8 La, and corners with 6 La (La–S/Se–La 120 to 158°). Through its 5 Se and 1 S, La2 shares edges with 10 La, and corners with 5 La (La–S/Se–La 120 to 180°). Through its 6 Se and 2 S, La3 shares faces with 2 La, edges with 10 La, and corners with 5 La.", "The relaxed crystal is itself among the listed phases, one from Alexandria.", "No lower state came from starting with parallel spins."]}, "run_times": {"relaxation_and_ground_state": ["The learned potential PET-MAD, first guess at the structure, which DFT may not use (12 atoms): 10 s on 4 vCPUs (Intel Xeon).", "r²SCAN+rVV10 single point, 4 runs (12 atoms): from 18 s (36 k-points, spin-polarised) to 58 s (120 k-points, spin-polarised, light settings) on 4 vCPUs (Intel Xeon), summing to 2.1 min.", "r²SCAN+rVV10 single point (12 atoms, 120 k-points, spin-polarised, light settings): 9 s on 16 vCPUs (AMD EPYC).", "r²SCAN+rVV10 relaxation (12 atoms, 120 k-points, 5 steps): 29 s on 4 vCPUs (AMD EPYC 9R45).", "r²SCAN+rVV10 single point with band energies (12 atoms, 150 k-points, bands at 236 k-points): 4 s on one H100 GPU.", "Together these used 13 vCPU-minutes and 4 s of an H100."]}}